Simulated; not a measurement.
{"formula": "Y3Ni4Zn2", "space_group": "Amm2", "property": "plasma frequency and Fermi velocity", "method": {"name": "r²SCAN", "program": "Our DFT code and BoltzTraP2 26.3.1", "known_error": "In our tests on 28 metals, its plasma frequencies missed the measured ones by 13% in the median and were mostly too high, most of all in the magnets Fe and FeSn, at 1.7 and 2.6 times the measured."}, "notes": ["BoltzTraP2 interpolated the bands from 555 irreducible k-points. The sums over the Fermi surface are at 300 K, without spin–orbit coupling. The plasma frequency is Drude's, unscreened. All electrons are taken to have one mean free path λ, which isn't calculated. Correlations that make electrons heavier are left out."], "values": {"plasma_frequency_eV": 3.91, "rms_fermi_velocity_1e5_m_per_s": 3.78, "resistivity_times_mean_free_path_1e-16_ohm_m2": 12.9, "lowest_plasma_frequency_eV": 3.5, "highest_plasma_frequency_eV": 4.36, "resistivity_times_mean_free_path_along_best_axis_1e-16_ohm_m2": 9.93, "resistivity_times_mean_free_path_along_worst_axis_1e-16_ohm_m2": 16.3}, "structure": {"cell": {"a": 3.755, "b": 11.903, "c": 6.885}, "sites": [["Y", "2a", 0, 0, 0], ["Y", "4d", 0, 0.1997, 0.3741], ["Ni", "2a", 0, 0, 0.5814], ["Ni", "2b", 0.5, 0, 0.3557], ["Ni", "4e", 0.5, 0.1656, 0.077], ["Zn", "4e", 0.5, 0.119, 0.6986]], "relaxed_in": "r²SCAN", "starting_structure": "a calculated one, made by putting other elements into a structure from the Materials Project or the Crystallography Open Database and relaxing it with the learned potential PET-OMat"}, "ground_state": {"method": "r²SCAN", "program": "our DFT code", "energy_above_hull_meV_per_atom": 54, "magnetic_order": "none"}, "repeats": [{"of": "a sum over the Fermi surface", "report": ["Fermi surface at 300 K, on the structure that our DFT code relaxed, by BoltzTraP2 on VASP's bands in r²SCAN without spin–orbit coupling.", "The plasma frequency is 4.37 eV along a, 3.84 along c and 3.50 along b, with a root mean square of 3.92. The root-mean-square velocity is 3.77 × 10⁵ m/s. On its own k-mesh and at 300 K, this sum has 0.71 states per eV and atom at the Fermi level.", "With one mean free path for all electrons, the resistivity times that path is 9.88 × 10⁻¹⁶ Ω m² along a, 14.2 along c and 16.3 along b, with a harmonic mean of 12.9.", "Each run chooses its own uniform k-mesh, which here has 3,600 points, so part of any difference from another run may be the mesh's."], "run_times": {"this_calculation": ["BoltzTraP2, band interpolation and Boltzmann transport, 3 runs (9 atoms, 7 bands): from 5 s (90 irreducible k-points) to 7 s (555 irreducible k-points) on 4 vCPUs (AMD EPYC), summing to 18 s."]}}], "notes_on_the_results": {"notes": ["The plasma frequency is 4.36 eV along a, 3.83 along c and 3.50 along b, with a root mean square of 3.91. On their own k-mesh, these sums have 0.70 states per eV and atom at the Fermi level.", "The resistivity times λ is 9.93 × 10⁻¹⁶ Ω m² along a, 14.2 along c and 16.3 along b, with a harmonic mean of 12.9.", "The remaining notes are on the crystal's structure and ground state.", "Another structure of this formula, one from Alexandria in space group C2/m, lies 39 meV per atom below the crystal."]}, "run_times": {"this_property": ["Our DFT code, r²SCAN single point with band energies (9 atoms, 324 k-points, bands at 90 k-points): 43 s on 4 vCPUs (Intel Xeon).", "Our DFT code, r²SCAN single point with band energies, 4 runs (9 atoms, 324 k-points): from 13 s (bands at 320 k-points) to 29 s (bands at 555 k-points) on 16 vCPUs, summing to 75 s.", "BoltzTraP2, band interpolation and Boltzmann transport, 3 runs (9 atoms, 7 bands): from 6 s (90 irreducible k-points) to 7 s (555 irreducible k-points) on 4 vCPUs (AMD EPYC), summing to 19 s.", "Together these used 24 vCPU-minutes."]}}